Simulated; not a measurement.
{"formula": "Ta2C", "space_group": "P-3m1", "property": "relaxed structure and ground state", "method": {"name": "rVV10", "program": "VASP 6.6.1", "in_general": "The crystal is relaxed with density functional theory in VASP, a plane-wave PAW code, using rVV10, a nonlocal van der Waals functional, with spin. DFT starts from a learned potential's guess (PET-MAD or PET-OMat) where that lies near the starting structure, and from the starting structure too where the guess goes far. A few collinear magnetic orders are tried wherever a moment survives, and the relaxation keeps the starting symmetry unless such an order lowers it. All this is at 0 K, for perfectly ordered crystals, without zero-point energy, spin–orbit coupling or a Hubbard U. VASP gives the energies, forces and stresses, and our own optimiser moves the atoms and the cell, with the stress corrected for the finite cutoff."}, "structure": {"cell": {"a": 3.138, "c": 4.99}, "sites": [["Ta", "2d", "1/3", "2/3", 0.2545], ["C", "1a", 0, 0, 0]], "relaxed_in": "rVV10", "starting_structure": "a measured one from the Crystallography Open Database", "before_relaxation": {"space_group": "P-3m1", "cell": {"a": 3.106, "c": 4.946}, "sites": [["Ta", "2d", "1/3", "2/3", 0.252], ["C", "1a", 0, 0, 0]]}}, "values": {"volume_Å3_per_atom": 14.18, "density_g_per_cm3": 14.59, "formation_energy_eV_per_atom": -0.534, "band_gap_eV": 0.0, "magnetic_order": "none"}, "measured": ["Measured at an unlisted temperature: a = 3.106 Å and c = 4.946 Å (Zeitschrift für Kristallographie - New Crystal Structures 216, 329, 2001; COD 8101059). The relaxed volume is 3.0% larger. In the measured cell, the relaxed fractional coordinates put every atom within 0.02 Å of its measured place."], "notes_on_the_results": {"notes": ["Relaxed Ta₂C: space group P-3m1, 3 atoms in the primitive cell, 14.18 Å³ per atom, 14.59 g/cm³", "Neighbours: Ta has 3 C at 2.21 Å and 12 Ta (3 at 3.05, 3 at 3.12 and 6 at 3.14 Å). C has 6 Ta at 2.21 Å [CTa₆ octahedron].", "Formation energy: −0.534 eV per atom, from bcc Ta (space group Im-3m) and graphite (space group P6_3/mmc).", "Magnetism: no moments. No lower state came from starting with parallel spins.", "Band gap (rVV10): none, so it is a metal. Its electrons could fill whole bands, but these overlap the next by at least 0.76 eV. The density of states at the Fermi level, averaged over about 0.1 eV, is 0.23 per eV per atom."]}, "run_times": {"this_calculation": ["VASP, rVV10 single point, 3 runs (3 atoms, light settings): from 16 s (144 k-points, spin-polarised) to 31 s (700 k-points, spin-polarised) on 16 vCPUs (AMD EPYC), summing to 66 s.", "The learned potential PET-OMat, finite-difference Hessian to precondition DFT's relaxation, 2 runs (3 atoms): 9 to 10 s each on 4 vCPUs (Intel Xeon).", "VASP, rVV10 relaxation, 2 runs (3 atoms, 4 steps): 55 s (450 k-points) and 2.5 min (3,179 k-points) on 16 vCPUs (AMD EPYC).", "VASP, rVV10 single point with band energies (3 atoms, 1,176 k-points, bands at 323 k-points): 44 s on 16 vCPUs (AMD EPYC).", "Together these used 86 vCPU-minutes."]}}